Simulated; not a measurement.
{"formula": "Ca2Co3Ga9", "space_group": "C2/c", "property": "electric field gradients and quadrupole couplings", "method": {"name": "r²SCAN", "program": "dft", "known_error": "In our tests on 74 crystals, 83 quadrupole couplings of various elements lay typically 10% from the measured ones, and within 25% four times in five, though small ones can be far off."}, "notes": ["The gradients are for atoms at rest. Vzz is the tensor's principal value of largest size. A coupling is the size of eQVzz/h, for the isotope's tabulated quadrupole moment Q (Stone, IAEA, INDC(NDS)-0833, 2021). A site's number counts its element's sites in the structure's order.", "The remaining notes are on the crystal's structure and ground state.", "r²SCAN puts the magnetic metals Cr, Fe and Co too low in energy beside many of their compounds, so one that has been made can seem unstable, most of all where that element is among its competing phases."], "caution": "Some of these results are doubtful; see the notes after them.", "structure": {"cell": {"a": 12.603, "b": 7.245, "c": 10.483, "beta": 113.64}, "sites": [["Ca", "8f", 0.1675, 0.083, 0.2502], ["Co", "4c", 0.25, 0.25, 0], ["Co", "8f", 0.086, 0.2428, 0.5005], ["Ga", "4e", 0, 0.3689, 0.25], ["Ga", "8f", 0.0623, 0.0885, 0.9363], ["Ga", "8f", 0.1, 0.4183, 0.0571], ["Ga", "8f", 0.1057, 0.311, 0.7491], ["Ga", "8f", 0.2257, 0.4194, 0.4361]], "relaxed_in": "r²SCAN", "starting_structure": "a calculated one from the Alexandria database"}, "values": {"sites": {"Ca": {"Vzz_1e21_V_per_m2": -0.23, "asymmetry": 0.78, "isotope": "43Ca", "quadrupole_coupling_size_MHz": 0.223, "highest_NQR_line_MHz": 0.045}, "Co1": {"Vzz_1e21_V_per_m2": 2.27, "asymmetry": 0.52, "isotope": "59Co", "quadrupole_coupling_size_MHz": 23.1, "highest_NQR_line_MHz": 4.81}, "Co2": {"Vzz_1e21_V_per_m2": 2.28, "asymmetry": 0.72, "isotope": "59Co", "quadrupole_coupling_size_MHz": 23.1, "highest_NQR_line_MHz": 4.68}, "Ga1": {"Vzz_1e21_V_per_m2": 4.25, "asymmetry": 0.57, "Vzz_axis": "at 86° to its shortest bond (to Co)", "isotope": "69Ga", "quadrupole_coupling_size_MHz": 17.6, "highest_NQR_line_MHz": 9.24}, "Ga2": {"Vzz_1e21_V_per_m2": 8.0, "asymmetry": 0.17, "Vzz_axis": "at 69° to its shortest bond (to Co)", "isotope": "69Ga", "quadrupole_coupling_size_MHz": 33.1, "highest_NQR_line_MHz": 16.6}, "Ga3": {"Vzz_1e21_V_per_m2": 11.4, "asymmetry": 0.07, "Vzz_axis": "at 73° to its shortest bond (to Co)", "isotope": "69Ga", "quadrupole_coupling_size_MHz": 47.1, "highest_NQR_line_MHz": 23.6}, "Ga4": {"Vzz_1e21_V_per_m2": 4.43, "asymmetry": 0.67, "Vzz_axis": "at 88° to its shortest bond (to Co)", "isotope": "69Ga", "quadrupole_coupling_size_MHz": 18.3, "highest_NQR_line_MHz": 9.83}, "Ga5": {"Vzz_1e21_V_per_m2": 8.08, "asymmetry": 0.19, "Vzz_axis": "at 79° to its shortest bond (to Co)", "isotope": "69Ga", "quadrupole_coupling_size_MHz": 33.4, "highest_NQR_line_MHz": 16.8}}}, "ground_state": {"method": "r²SCAN", "program": "dft", "energy_above_hull_meV_per_atom": 35, "magnetic_order": "none"}, "notes_on_the_results": {"notes": ["By Löwdin's projections, Ga2's p orbital along the axis of Vzz holds 0.66 electrons, and the two across it 0.79 each on average; Ga3's p orbital along the axis of Vzz holds 0.56 electrons, and the two across it 0.80 each on average; Ga5's p orbital along the axis of Vzz holds 0.66 electrons, and the two across it 0.80 each on average. These counts move charge from anions to cations, so they compare only between sites with like neighbours, and to about 0.03 electron. In our tests such counts followed large changes of a gradient, but not always those of about 10%.", "At Ca, Co1 and Co2, a coarser mesh of k-points may change the gradient by up to a quarter, or by 0.04 × 10²¹ V/m² where it is small."]}, "run_times": {"this_property": ["r²SCAN single point with electric field gradients, 2 runs (28 atoms): 44 s (144 k-points) and 60 s (240 k-points) on 16 vCPUs (Intel Xeon).", "r²SCAN single point (28 atoms, 192 k-points): 87 s on 16 vCPUs (Intel Xeon).", "Together these used 51 vCPU-minutes."]}}